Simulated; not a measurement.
{"molecule": "CF3CF=CH2", "what": "The cross section and rate for the ionisation of 2,3,3,3-tetrafluoropropene by electrons, with its polarisability, in the gas", "formula": "C3H2F4", "smiles": "C=C(F)C(F)(F)F", "about": "Each species is calculated as one molecule in vacuum, in its lowest form found. Molecules are chosen to fill series, and some have never been made.", "series": ["The ions of fluoropropenes, in the gas"], "method": {"structure": "The lowest form found of the neutral, a singlet, from starts that the learned potential OrbMol-v2 proposed. It was relaxed in ωB97X-D3(BJ), in PySCF.", "cross_section": "The binary-encounter-Bethe (BEB) model of Kim and Rudd (Phys. Rev. A 50, 3954), a formula with no fitted constant, on the binding and kinetic energies of Hartree–Fock orbitals from PySCF 2.15.1. Those are in def2-TZVP. The level with the largest share (99%) of the orbital that ωB97X-D3(BJ)'s ion lacks is moved to ωB97M-V's vertical ionisation energy, as is any that lies above that, and the others keep Hartree–Fock's energies, which are often too deep. The rates depend strongly on those levels, so they're rougher than the peak. It's the total over all the ions that a collision gives, but leaves out excitation followed by autoionisation. Orbitals of like energies are listed together.", "on_G₀W₀'s_levels": "The same sum, on ωB97X-D3(BJ)'s orbitals in that basis, with their binding energies from PySCF's G₀W₀ (density-fitted, by analytic continuation), and with no level moved. Each estimates a band of the photoelectron spectrum, without spin–orbit coupling, though beyond about 20 eV a real band often breaks up into satellites. Levels that DFT puts deeper than 40 eV only keep DFT's energies, and are marked so. A level's make-up is Löwdin's, in the free atoms' orbitals.", "dipole_and_polarisability": "ωB97M-V without its VV10 term, in PySCF, with all electrons in x2c-TZVPPall and diffuse functions. The polarisability is the electronic part alone, from the dipole in small static fields."}, "checks_against_measurements": ["On 13 measured peak cross sections of main-group molecules (etchants, CO2 and halides of Si, Ga, Ge and Sn), BEB on Hartree–Fock's levels is off by a mean of 1.54 Å² (20.6%), and it misses the limits that were set beforehand (20% in values, 50% in their differences, and 85% of those with the right sign). Its mean signed error is -9.8%, and its largest is 3.71 Å². Its differences between related molecules are 38% off, and 10 of the 11 that are clearly not zero have the right sign. On those 13, BEB on G₀W₀'s levels is off by 22.7%, and misses the limits too. On 7 more (alcohols, oxides of nitrogen and C2H2), which are too few to judge, the two are off by 12.5% and 20.6%, or 16.1% and 19.5% with a rough value for SiMe4.", "The rates, and the cross sections away from the peak, aren't checked.", "On 240 measured photoelectron bands up to 20 eV, of 50 small closed-shell molecules with no metal (matched in order), G₀W₀ is off by a mean of 0.24 eV (1.6%) and at most 1.0 eV, which passes the limit of 3% that was set beforehand. On 58 measured first bands of closed shells, many with heavy atoms, G₀W₀ is off by a mean of 0.15 eV (1.3%) and at most 0.5 eV, which passes the limit of 3% that was set beforehand. Radicals' aren't checked.", "On 16 measured polarisabilities (of hydrides, halides, three metallocenes and OsO4), ωB97M-V is off by a mean of 0.31 Å³ (3.6%), which passes the limit of 6% that was set beforehand, as do its trends. Its mean signed error is -2.2%, and its largest is 0.93 Å³. Its differences between related molecules are 11% off, and 23 of the 23 that are clearly not zero have the right sign."], "vertical_ionisation_energy_eV": {"ωB97M-V": 11.1, "PBE0-D3(BJ)": 11.05, "r²SCAN-D4": 10.91, "B2GP-PLYP-D3(BJ)": 11.19, "CCSD(T)": 11.37}, "Hartree–Fock_orbitals_[binding_eV,kinetic_eV,electrons]": [[11.5, 38.0, 2, "moved to the ionisation energy"], [15.7, 65.0, 2], [16.7, 46.9, 2], [18.2, 93.2, 4], [18.5, 88.8, 2], [18.9, 64.2, 2], [19.4, 82.9, 4], [19.9, 75.7, 4], [22.1, 69.1, 2], [22.8, 74.6, 4], [24.2, 63.7, 2], [27.1, 65.4, 2], [30.3, 52.7, 2], [44.9, 103.5, 6], [47.4, 90.9, 2], [308.0, 435.9, 4], [313.7, 436.5, 2], [716.9, 1013.4, 8]], "BEB_cross_section_Å²": {"12 eV": 0.0832, "15 eV": 0.367, "20 eV": 1.1, "30 eV": 3.62, "50 eV": 6.69, "70 eV": 8.01, "100 eV": 8.61, "200 eV": 7.86, "500 eV": 5.17, "1000 eV": 3.29}, "its_peak": {"eV": 111, "Å²": 8.64}, "BEB_rate_coefficient_for_Maxwellian_electrons_m³_per_s": {"kT = 2 eV": {"value": 5.6e-17, "with_the_methods'_highest_and_lowest_ionisation_energies": [4.8e-17, 6.3e-17]}, "kT = 3 eV": {"value": 5.7e-16, "with_the_methods'_highest_and_lowest_ionisation_energies": [5.2e-16, 6.1e-16]}, "kT = 5 eV": {"value": 4.9e-15, "with_the_methods'_highest_and_lowest_ionisation_energies": [4.7e-15, 5.1e-15]}, "kT = 10 eV": {"value": 3.6e-14, "with_the_methods'_highest_and_lowest_ionisation_energies": [3.5e-14, 3.6e-14]}}, "on_G₀W₀'s_levels": {"G₀W₀_levels_[binding_eV,kinetic_eV,electrons,make-up]": [[11.3, 44.6, 2, "78% C 2p"], [14.1, 77.0, 2, "62% F 2p, 28% C 2p"], [15.4, 64.2, 2, "52% F 2p, 28% C 2p"], [15.6, 96.3, 2, "99% F 2p"], [16.1, 92.9, 2, "99% F 2p"], [16.3, 80.5, 2, "82% F 2p"], [16.9, 74.7, 2, "76% F 2p"], [17.1, 82.3, 4, "92% F 2p"], [17.5, 74.3, 2, "83% F 2p"], [17.7, 52.6, 2, "43% C 2p, 31% F 2p"], [20.1, 68.7, 2, "61% F 2p, 21% C 2p"], [20.7, 75.5, 4, "71% F 2p"], [21.8, 66.0, 2, "50% F 2p, 26% C 2p"], [24.2, 66.2, 2, "30% F 2p, 27% C 2s"], [26.5, 54.2, 2, "53% C 2s, 22% C 2p"], [38.8, 103.6, 6, "80% F 2s"], [41.3, 89.1, 2, "67% F 2s, 21% C 2s"], [281.7, 435.4, 4, "99% C 1s", "DFT's"], [287.0, 435.9, 2, "99% C 1s", "DFT's"], [675.0, 1012.8, 8, "100% F 1s", "DFT's"]], "BEB_cross_section_Å²": {"12 eV": 0.057, "15 eV": 0.334, "20 eV": 1.56, "30 eV": 4.63, "50 eV": 8.05, "70 eV": 9.45, "100 eV": 10.0, "200 eV": 9.04, "500 eV": 5.88, "1000 eV": 3.72}, "its_peak": {"eV": 106, "Å²": 10.0}, "BEB_rate_coefficient_for_Maxwellian_electrons_m³_per_s": {"kT = 2 eV": 5.7e-17, "kT = 3 eV": 6.6e-16, "kT = 5 eV": 6.1e-15, "kT = 10 eV": 4.5e-14}, "agreement": "Its first level, at 11.28 eV, is 2% above ωB97M-V's vertical ionisation energy. Its peak is 16% above that on Hartree–Fock's levels, and its rate at kT = 3 eV is 16% above theirs."}, "in_ωB97M-V": {"dipole_moment_D": 2.21, "mean_polarisability_Å³": 6.22}, "atoms_in_ωB97X-D3(BJ)_Å": "C 0.000 0.000 0.000; C 1.254 -0.396 0.048; F 1.621 -1.673 -0.116; C 2.457 0.487 0.286; F 3.300 0.437 -0.755; F 3.135 0.094 1.374; F 2.092 1.763 0.463; H -0.241 1.044 0.137; H -0.793 -0.714 -0.178", "run_times": ["ωB97X-D3(BJ) relaxations of a neutral species, with its vibrations, and its single points in four functionals and with spin–orbit coupling, and its ions at that structure, its Hartree–Fock orbitals and its dipole in small fields, in PySCF (9 atoms): 586 s on 4 vCPUs (AMD EPYC).", "ωB97X-D3(BJ) single points of a neutral and its cation, with the neutral's Hartree–Fock orbitals and G0W0 levels, in PySCF (9 atoms): 47 s on 4 vCPUs (AMD EPYC)."]}